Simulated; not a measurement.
{"formula": "Sc5TiN6", "space_group": "C2/m", "property": "vacancy", "of": {"defect": "N vacancy", "site": ["N", "8j", 0.2431, 0.3382, 0.7441], "charge": 0}, "method": {"name": "r²SCAN supercell, relaxed in a fixed cell", "program": "dft", "known_error": "In 25 pure metals the vacancy's energy was 0.3 eV from the measured one on average and up to 1.1 eV off; no alloy or metallic compound was checked, and of magnetic compounds only two oxides, whose O vacancies were 0.3 and 0.9 eV too high."}, "notes": ["It is in a supercell of 72 atoms that repeats every 9.4 Å.", "In the compound the chemical potential of N is at most its element's, and wherever it is lower, the vacancy costs less by as much.", "An element's sites are numbered in the order in which the structure lists them."], "structure": {"cell": {"a": 5.443, "b": 9.426, "c": 5.442, "beta": 109.5}, "sites": [["Sc", "2a", 0, 0, 0], ["Sc", "4g", 0, 0.3338, 0], ["Sc", "4h", 0, 0.1666, 0.5], ["Ti", "2d", 0, 0.5, 0.5], ["N", "4i", 0.2579, 0, 0.7439], ["N", "8j", 0.2431, 0.3382, 0.7441]], "relaxed_in": "r²SCAN", "starting_structure": "a calculated one from the Alexandria database"}, "values": {"formation_energy_with_its_atom_put_in_its_element_eV": 4.14, "the_same_with_no_atom_moved_eV": 4.66, "element_as": "N₂ molecules", "change_of_net_moment_muB": 0.0}, "ground_state": {"method": "r²SCAN", "program": "dft", "energy_above_hull_meV_per_atom": 0, "magnetic_order": "none"}, "notes_on_the_results": {"notes": ["Of the sites that DFT relaxed, the cheapest is N2.", "Relaxing moves the nearest atoms: 1 Ti by 0.15 Å outwards; 5 Sc by 0.08 Å outwards on average.", "A learned potential (PET-OMat) gave DFT its first guesses, and found no other low minimum by pushing the atoms around this vacancy. Also relaxed: N1, 0.05 eV higher (its largest move is Ti's 0.15 Å)."]}, "run_times": {"this_property": ["The learned potential PET-OMat, relaxations of a supercell with a vacancy (71 atoms, 2 defect positions): 38 s on 16 vCPUs (AMD EPYC).", "r²SCAN relaxation in a fixed cell, 3 runs (3×3×3 k-mesh, 4 steps): from 38 s (71 atoms) to 59 s (72 atoms) on 16 vCPUs (AMD EPYC), summing to 2.5 min.", "r²SCAN single point, 6 runs (71 atoms): from 73 s (3×3×3 k-mesh, spin-polarised) to 3.7 min (180 k-points) on 16 vCPUs (AMD EPYC), summing to 12 min.", "r²SCAN single point, 4 runs: from 10 s (12 atoms, 162 k-points) to 94 s (71 atoms, 3×3×3 k-mesh) on 4 vCPUs (Intel Xeon), summing to 4.0 min.", "Together these used 4.3 vCPU-hours.", "Its runs, timed or not, include those on the perfect crystal, but not any shared ones behind its element's energy."]}}